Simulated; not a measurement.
{"formula": "SrMnSbF", "space_group": "P4/nmm", "property": "quasiparticle band gap", "method": {"name": "G₀W₀ from r²SCAN, without phonons or spin–orbit coupling, but for the values that name the coupling", "program": "VASP 6.6.1", "known_error": "In our tests on 16 magnetic insulators of 3d metals, G₀W₀ from r²SCAN missed the measured gap, mostly an optical one, by 0.35 eV on average and by 1.1 at worst, and was usually too narrow."}, "notes": ["VASP gives the quasiparticle levels, in the ground state's magnetic order, and our own scripts extrapolate them in k-points and basis and interpolate them between k-points.", "The remaining notes are on the crystal's structure and ground state.", "r²SCAN can choose the wrong magnetic order, or give one to a crystal that really has none."], "structure": {"origin_choice": 2, "cell": {"a": 4.319, "c": 9.483}, "sites": [["Sr", "2c", 0.25, 0.25, 0.3639], ["Mn", "2a", 0.75, 0.25, 0], ["Sb", "2c", 0.25, 0.25, 0.8222], ["F", "2b", 0.75, 0.25, 0.5]], "relaxed_in": "r²SCAN", "starting_structure": "a calculated one from the Materials Project"}, "values": {"band_gap_eV": 1.55, "gap_type": "indirect", "valence_top_at": "Γ", "conduction_bottom_at": "M", "least_direct_gap_eV": 1.66, "least_direct_gap_at": "Γ", "numerical_error_eV": 0.07, "band_gap_with_spin_orbit_eV": 1.4, "band_gap_in_r²SCAN_eV": 0.89, "quasiparticle_weight_at_valence_top": 0.73, "quasiparticle_weight_at_conduction_bottom": 0.7}, "ground_state": {"method": "r²SCAN", "program": "our DFT code", "energy_above_hull_meV_per_atom": 0, "band_gap_eV": 0.89, "band_gap_with_spin_orbit_eV": 0.8, "magnetic_order": "antiferromagnetic"}, "notes_on_the_results": {"notes": ["By their charge within the atoms' spheres, the states at the top are 33% Mn d and 14% Sb p, and those at the bottom 50% Mn d. In these runs r²SCAN's own gap is 0.89 eV. The electrons' permittivity ε∞, in the RPA on r²SCAN's orbitals, is 7.0 on the finest mesh, and 7.4 on the one before. The quasiparticles' weights Z are 0.73 at the top and 0.70 at the bottom.", "Convergence: meshes of 4, 16 and 32 k-points, with the screening and the empty bands cut off at 100 eV, put the two edge states 1.68 eV apart. Extrapolating the mesh changes that by 0.00 eV, and extrapolating the basis by −0.13 eV. These steps are numerical, and only their sum is G₀W₀'s gap. The basis's effect was found on a coarse mesh, with cutoffs of up to 330 eV, and carried to these states by a fit on their orbitals. The gap's numerical error is about ±0.07 eV, mostly from the basis.", "With spin–orbit coupling and the spins along c, the gap is 1.40 eV. The shifts are those of like states in self-consistent r²SCAN+U, at the edges' k-points and others near them in energy. That run has a U of 4 eV, starts from the collinear filling of the d orbitals, and tries no other."]}, "run_times": {"this_property": ["Our DFT code, r²SCAN single point with band energies (8 atoms, 216 k-points, bands at 5 k-points, spin-polarised): 21 s on 4 vCPUs (AMD EPYC)."]}}